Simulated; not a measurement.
{"formula": "Ti2ON2", "space_group": "P1", "property": "refractive index and optical absorption", "method": {"name": "r²SCAN by independent particles, moved to HSE06's gap, without excitons, local fields, phonons or spin–orbit coupling", "program": "dft", "known_error": "In our tests on 54 crystals with direct gaps over 1.2 eV, it missed the refractive index measured below the gap by 3% on average, while Abbe numbers were about a quarter too high, and absorption near the edge was often only half the measured."}, "notes": ["The onsets share the error of HSE06's gap. In our tests on 25 oxides of early transition metals to which it gave 2 to 4 eV, HSE06 missed the measured gap, mostly an edge of absorption, by 0.4 eV on average, and was usually too wide.", "The remaining notes are on the crystal's structure and ground state.", "The gap in r²SCAN is typically 20 to 30% too narrow, by our tests."], "caution": "Some of these results are doubtful; see the notes after them.", "values": {"refractive_index_at_long_wavelengths": 2.99, "electronic_permittivity": 8.94, "refractive_index_at_589_nm": 3.31, "refractive_index_at_589_nm_by_polarisation": {"at 43° from b": 3.26, "at 30° from a": 3.3, "at 43° from c": 3.36}, "birefringence_at_long_wavelengths": 0.072, "birefringence_at_589_nm": 0.107, "abbe_number": null, "onset_of_direct_absorption_at_1_per_μm_eV": 2.54, "onset_above_band_gap_eV": 0.51, "onset_of_direct_absorption_at_10_per_μm_eV": 3.0, "direct_absorption_at_589_nm_per_μm": 0.061, "efficiency_of_an_ideal_solar_cell_0.5_μm_thick_by_direct_absorption_percent": 11.4}, "structure": {"cell": {"a": 8.162, "b": 8.162, "c": 8.163, "alpha": 109.38, "beta": 109.54, "gamma": 109.39}, "sites": [["Ti", "1a", 0, 0, 0], ["Ti", "1a", 0.0048, 0.5053, 0.5223], ["Ti", "1a", 0.0459, 0.2612, 0.8153], ["Ti", "1a", 0.2109, 0.4653, 0.2631], ["Ti", "1a", 0.2533, 0.7122, 0.9797], ["Ti", "1a", 0.2744, 0.2334, 0.486], ["Ti", "1a", 0.3035, 0.0586, 0.7726], ["Ti", "1a", 0.4696, 0.7589, 0.7306], ["Ti", "1a", 0.5138, 0.0252, 0.533], ["Ti", "1a", 0.5182, 0.5325, 0.0354], ["Ti", "1a", 0.5636, 0.2737, 0.3098], ["Ti", "1a", 0.7197, 0.976, 0.2729], ["Ti", "1a", 0.7496, 0.2971, 0.0549], ["Ti", "1a", 0.7665, 0.8131, 0.5611], ["Ti", "1a", 0.8014, 0.5552, 0.7632], ["Ti", "1a", 0.9817, 0.777, 0.2363], ["O", "1a", 0.0209, 0.5646, 0.2904], ["O", "1a", 0.2355, 0.7911, 0.7516], ["O", "1a", 0.2787, 0.2888, 0.745], ["O", "1a", 0.2841, 0.2499, 0.2481], ["O", "1a", 0.4651, 0.9779, 0.2459], ["O", "1a", 0.4681, 0.7416, 0.4686], ["O", "1a", 0.7379, 0.5038, 0.9726], ["O", "1a", 0.9722, 0.0262, 0.2552], ["N", "1a", 0.0054, 0.4684, 0.7447], ["N", "1a", 0.052, 0.0045, 0.7851], ["N", "1a", 0.0622, 0.7906, 0.0337], ["N", "1a", 0.2354, 0.9663, 0.4796], ["N", "1a", 0.2496, 0.4776, 0.5295], ["N", "1a", 0.289, 0.5265, 0.0744], ["N", "1a", 0.4988, 0.2784, 0.0591], ["N", "1a", 0.5166, 0.7489, 0.9794], ["N", "1a", 0.5486, 0.2908, 0.5711], ["N", "1a", 0.5613, 0.0549, 0.7946], ["N", "1a", 0.736, 0.7817, 0.7929], ["N", "1a", 0.7498, 0.7421, 0.2931], ["N", "1a", 0.7765, 0.553, 0.5081], ["N", "1a", 0.7836, 0.0637, 0.558], ["N", "1a", 0.789, 0.2416, 0.2859], ["N", "1a", 0.9657, 0.2423, 0.0126]], "relaxed_in": "r²SCAN", "starting_structure": "a calculated one from the Materials Project"}, "ground_state": {"method": "r²SCAN", "program": "dft", "energy_above_hull_meV_per_atom": 61, "magnetic_order": "none"}, "notes_on_the_results": {"notes": ["Every transition is moved up by 0.76 eV, which makes the least direct gap 2.03 eV, as in HSE06. That is also its band gap.", "The transition across r²SCAN's least direct gap, at Γ, is forbidden or nearly so: its Kane energy 2|p|²/m is under 0.01 eV. The first transition at that point whose mean Kane energy is 1 eV or more lies 1.20 eV higher.", "Direct absorption that is under 1 per μm, but can still matter in a thick piece, begins at the least direct gap of 2.03 eV.", "Some polarisation reaches 1 per μm at 2.45 eV, and at 2.71 eV all of them do, a spread of 0.25 eV. The first polarisation lies at 37° from b and the last at 39° from a, 77° apart.", "Up to 9 eV, the mean ε₂, smoothed by 0.1 eV, has peaks of 12 at 4.2 eV and 9.0 at 7.6 eV.", "Light of 589 nm lies above the direct gap, so the index there is the real part of a complex one, which we haven't tested and which can change fast with the wavelength. The mean index rises by 0.3255 from 656 to 486 nm, for an Abbe number of 7.1, which doesn't count, since the crystal absorbs at or near those wavelengths.", "Sunlight (AM1.5G) offers 13.9 mA/cm² above the band gap of 2.03 eV, of which a film 500 nm thick on a mirror, with no reflection at its front, absorbs 7.2. With only the radiative loss of a perfect absorber with that gap, a film's efficiency would be 11.4%."]}, "run_times": {"this_property": ["HSE06 single point with band energies (40 atoms, 48 k-points, bands at 4 k-points): 71 s on 32 vCPUs (AMD EPYC).", "r²SCAN single point with independent-particle optics (40 atoms, 48 k-points, 340 bands, k·p interpolation between the k-points): 97 s on 16 vCPUs (AMD EPYC).", "r²SCAN single point with independent-particle optics (40 atoms, 48 k-points, 1 k-point for the optics, 129 empty bands): 53 s on 16 vCPUs (AMD EPYC).", "Together these used 78 vCPU-minutes."]}}